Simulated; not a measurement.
{"formula": "KZnPO4", "space_group": "Pna2_1", "property": "Bader charges", "method": {"name": "r²SCAN, with Bader's analysis of the density", "program": "our DFT code", "known_error": "In our tests on over 100 crystals, our DFT code's and VASP's mean charges of an element differed by 0.01 e in the median, and by about 0.3 e at most, in perchlorates, where our DFT code's match a calculation with all the electrons."}, "notes": ["A Bader charge is not an oxidation state: in a salt it's usually smaller, and in an alloy it also counts how the atoms share the space.", "Our own script averages the atoms' charges, and gives any maximum of the density on a bond between two like atoms of a non-metal or metalloid to those atoms.", "The remaining notes are on the crystal's structure and ground state.", "A real form can lie above another if it is made at high pressure or temperature. DFT can also misrank two forms, as r²SCAN puts rutile above anatase, and hcp Co above bcc.", "The gap in r²SCAN is typically 20 to 30% too narrow, by our tests."], "values": {"mean_charges_e": {"K": 0.89, "Zn": 1.39, "P": 3.88, "O": -1.54}, "mean_basin_volumes_Å3": {"K": 19.9, "Zn": 10.9, "P": 2.8, "O": 16.6}}, "structure": {"cell": {"a": 8.513, "b": 8.991, "c": 5.305}, "sites": [["K", "4a", 0.0029, 0.236, 0], ["Zn", "4a", 0.1965, 0.5845, 0.0092], ["P", "4a", 0.2087, 0.4238, 0.506], ["O", "4a", 0.0303, 0.4214, 0.48], ["O", "4a", 0.2178, 0.9366, 0.7398], ["O", "4a", 0.235, 0.7815, 0.1404], ["O", "4a", 0.2375, 0.0592, 0.1637]], "relaxed_in": "r²SCAN", "starting_structure": "a calculated one from the Materials Project"}, "ground_state": {"method": "r²SCAN", "program": "our DFT code", "energy_above_hull_meV_per_atom": 10, "magnetic_order": "none"}, "notes_on_the_results": {"notes": ["The remaining notes are on the crystal's structure and ground state.", "The crystal lies 10 meV per atom above another structure of this formula, one from the Materials Project in space group P6_3."]}, "run_times": {"this_property": ["Our DFT code, r²SCAN single point with Bader charges (28 atoms, 90 k-points): 27 s on 16 vCPUs (AMD EPYC)."]}}